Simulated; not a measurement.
{"formula": "BiCuSCl2", "space_group": "Cmcm", "property": "spin–orbit splittings at the band edges", "method": {"name": "r²SCAN with spin–orbit coupling", "program": "dft", "known_error": "In our tests on 11 semiconductors with no atom heavier than tellurium, r²SCAN's split-off energies were typically 5% under the measured ones (in Carrier and Wei, arXiv:cond-mat/0403409), while its gaps are usually too narrow, and its spin splittings have had only one test against measurement (Sakano et al., arXiv:1205.3005)."}, "notes": ["The bands, and so the gap, were made self-consistent with spin–orbit coupling, with no atom moved.", "The crystal has an inversion, which with time reversal keeps every level twofold, so no band's spins are split.", "Coordinates of k are in the reciprocal axes of the conventional cell.", "The remaining notes are on the crystal's structure and ground state.", "r²SCAN binds monovalent Cu in halides too weakly against divalent Cu and the metal, by 0.3 to 0.5 eV for each Cu atom in our tests against measurement. So it makes the real CuCl, CuBr and CuI unstable, and halides with less Cu too stable.", "The ground state's two gaps alone don't show whether spin–orbit coupling has inverted the bands.", "r²SCAN puts Cu's and Ag's filled d levels too high, so such a compound's gap is typically 1 to 2 eV too narrow, and can close.", "With spin–orbit coupling a gap in r²SCAN is usually too narrow, unless the bands are inverted, so it needn't be nearer the real one than the gap without."], "caution": "Some of these results are doubtful; see the notes after them.", "values": {"r²SCAN_gap_without_the_coupling_eV": 0.77, "r²SCAN_gap_with_the_coupling_eV": 0.45, "valence_top_at": "zone-boundary point k = (0, 1, 0)", "conduction_bottom_at": "near k = (0, 0.67, 0)", "valence_spin_splitting_meV": 0, "valence_spin_splitting_coefficient_α_eV_Å": 0, "conduction_spin_splitting_meV": 0, "conduction_spin_splitting_coefficient_α_eV_Å": 0}, "measured": ["Measured: band gap 1.44 eV (polycrystal, optical transmission)."], "structure": {"cell": {"a": 4.04, "b": 12.805, "c": 8.482}, "sites": [["Bi", "4c", 0, 0.2971, 0.25], ["Cu", "4a", 0, 0, 0], ["S", "4c", 0, 0.9365, 0.25], ["Cl", "8f", 0, 0.3527, 0.5623]], "relaxed_in": "r²SCAN", "starting_structure": "a measured one from the Crystallography Open Database"}, "ground_state": {"method": "r²SCAN", "program": "dft", "energy_above_hull_meV_per_atom": 31, "magnetic_order": "none"}, "notes_on_the_results": {"notes": ["In so narrow a gap the coupling may have inverted the bands, which this calculation doesn't check.", "Without the coupling, neither edge is a threefold level that lies clear of the other bands, so no split-off energy is given."]}, "run_times": {"this_property": ["r²SCAN+SOC single point with band energies (10 atoms, 80 k-points, with a search for the band edges over many further k-points): 15 s on 16 vCPUs (AMD EPYC)."]}}